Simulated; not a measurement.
{"formula": "SrTeSe3", "space_group": "Pnma", "property": "point defect", "of": {"defect": "Te vacancy"}, "method": {"name": "r²SCAN+rVV10 supercell at one k-point, searched from several starting structures in PBEsol, corrected for its size, and set against HSE06's band edges", "program": "VASP 6.6.1, with our DFT code for the band edges and the permittivity, and pydefect 0.10.1 for the correction"}, "notes": ["The remaining notes are on the crystal's structure and ground state.", "The ground state's band edges weren't searched for again with spin–orbit coupling, so its gap with that may be too wide. The ground state's two gaps alone don't show whether spin–orbit coupling has inverted the bands."], "caution": "Some of these results are doubtful; see the notes after them.", "structure": {"cell": {"a": 8.624, "b": 4.186, "c": 14.919}, "sites": [["Sr", "4c", 0.0916, 0.25, 0.1743], ["Te", "4c", 0.3311, 0.25, 0.9357], ["Se", "4c", 0.1867, 0.25, 0.7819], ["Se", "4c", 0.3603, 0.25, 0.4996], ["Se", "4c", 0.4711, 0.25, 0.1231]], "relaxed_in": "r²SCAN+rVV10", "starting_structure": "a calculated one from the Alexandria database"}, "values": {"host_band_gap_eV": 0.35, "stable_charges": [2, 0], "transition_levels": [{"charges": "+2/0", "above_valence_band_eV": 0.11, "below_conduction_band_eV": 0.23}], "formation_energy_with_fermi_level_at_valence_band_top_eV": {"+2": 0.59, "+1": 0.89, "0": 0.82, "-1": 1.86, "-2": 2.09, "-4": 2.57}, "formation_energy_with_fermi_level_in_mid_gap_eV": 0.82, "growth_for_these_energies": {"favours_the_defect": "most", "chemical_potentials_from_elements_at_0_K_eV": {"Te": -0.03}, "in_equilibrium_with": ["the phases into which the crystal would decompose, in its place", "solid Te₂Se from our own calculations", "solid TeSe₂ from the Materials Project"]}}, "ground_state": {"method": "r²SCAN+rVV10", "program": "our DFT code", "energy_above_hull_meV_per_atom": 23, "magnetic_order": "none"}, "notes_on_the_results": {"notes": ["Charges from +2 to −4 were calculated, in a supercell of 60 atoms whose images lie 9.6 Å apart. There, at one mean-value k-point, away from Γ, VASP relaxed 55 defect structures with PBEsol, and then, with r²SCAN+rVV10, the best at each charge that the defect held. A relaxation stops, often at its first step in the second functional, once it is predicted to gain under 4 meV more in the first or 8 meV in the second, and that gain is counted. One that runs out of steps may have up to 50 meV left. The size correction (after Kumagai and Oba) uses a static permittivity taken as 25 to over 200 by axis. In our DFT code's perturbation theory with r²SCAN a polar vibration is too near zero in frequency to fix the permittivity, and that vibration is taken as real and very soft. That functional gives this crystal a direct gap of only 0.37 eV, so the permittivity is a rough one, from a coarse k-mesh that avoids the points of high symmetry.", "Aligned by the mean electrostatic potential, HSE06's valence-band top lies 0.12 eV below r²SCAN+rVV10's, and its conduction-band bottom 0.05 eV above r²SCAN+rVV10's, whose gap is 0.17 eV with the supercell's settings. These values leave out spin–orbit coupling, which narrows the ground state's gap by 0.06 eV. Unless it is said below, a deep level stays put while those edges move, so its depth changes by that edge's shift.", "The level (+2/0) takes more than one electron at once (negative U), and there the charge +1 lies 0.19 eV higher. No negative state was found to be stable in the gap (though the crossing (0/−4) lies only 0.09 eV inside the conduction band).", "At a charge of 0, one Se atom nearby moves 2.3 Å, into the empty site, and then has 2 Se at 2.42 Å. At a charge of +2, one Se atom nearby moves 2.7 Å, into the empty site, and then has 2 Se at 2.40 to 2.44 Å.", "At a charge of −4 it or the atoms near it can rearrange, but the best such structure that was found misses being stable by 0.37 eV where it comes nearest: its 6 nearest Se (at first 2.61 to 3.05 Å away) move by up to 0.2 Å outwards.", "These energies put the crystal 8 meV per atom above its competing phases of other formulas, which is within the functional's error, so it is taken as level with them, which narrows the chemical potentials' range or fixes them.", "At a charge of −2 or above, the vacancy's holes can bond the anions around it in many ways. So further starting structures brought those anions together, or moved one towards the empty site. The most promising new structures, if any, were also relaxed in r²SCAN+rVV10, and count where it finds them clearly lower. A still lower one isn't ruled out. That near the valence-band top, and at so high a charge, (+2/0) may not lie in the gap at all, given the error of the correction for the cell's size.", "The level (+2/0) lies inside r²SCAN's own valence band, and would leave the gap if it moved with that edge to HSE06's. Only the nearest neighbours are listed, so longer bonds may be left out.", "The remaining notes are on the crystal's structure and ground state.", "The crystal lies 23 meV per atom above another structure of this formula, one built by analogy with a form of SrBiSe₃, in space group P2_12_12_1.", "In r²SCAN+rVV10, a gap as narrow as this crystal's is often half the real one, or less."], "on_the_method": {"known_error": "This sort of defect wasn't checked systematically, but donors' levels deeper than 0.1 eV were 0.4 eV from measured ones on average, and anion vacancies' 0.6 eV; formation energies were 0.5 eV off for Schottky and Frenkel pairs, nearly all in halides, and a like calculation of neutral oxygen vacancies was 0.8 eV off."}}, "run_times": {"this_property": ["Our DFT code, r²SCAN single point, 2 runs (20 atoms): 15 s (16 k-points) and 29 s (72 k-points) on 4 vCPUs (AMD EPYC).", "Our DFT code, r²SCAN single point with band energies, 4 runs (20 atoms, 48 k-points): from 12 s (bands at 11 k-points) to 28 s (bands at 80 k-points) on 16 vCPUs (AMD EPYC), summing to 70 s.", "Our DFT code, r²SCAN single point with band energies (20 atoms, 32 k-points, bands at 4 k-points): 33 s on 4 vCPUs (Intel Xeon).", "Our DFT code, HSE06 single point with band energies, 3 runs (20 atoms, 32 k-points): from 7.7 min (bands at 8 k-points) to 8.8 min (bands at 7 k-points) on 32 vCPUs (Intel Xeon), summing to 24 min.", "Our DFT code, r²SCAN DFPT permittivity and Born charges with their ground state (20 atoms, 24 k-points): 16 min on 16 vCPUs (Intel Xeon).", "Our DFT code, r²SCAN DFPT Γ-point phonons with their ground state (20 atoms, 24 k-points): 89 min on 16 vCPUs (Intel Xeon).", "pydefect, finite-size charge corrections, 53 runs: 2 to 5 s each on 4 vCPUs, summing to 2.7 min.", "Its runs, timed or not, include those on the perfect crystal, and any on an element, but not those behind its hull of competing phases."]}}